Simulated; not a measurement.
{"formula": "Ba3CeZrS6", "space_group": "R-3c", "property": "lattice thermal conductivity", "of": {"temperature_K": 300}, "method": {"name": "the phonons' Boltzmann equation with three-phonon, four-phonon and isotope scattering but none by spins, and wave-like tunnelling between branches, on forces from r²SCAN+rVV10", "program": "The DFT code, phono3py 4.13 and FourPhonon 1.3, with our own scripts for the force constants", "known_error": "In our test of r²SCAN near 300 K on 44 crystals that are bonded in three dimensions, it lay typically 13% above single crystals' measured values and 50% above polycrystals', and one in ten was off by a factor of 2. None of those was a metal or a magnet, or held hydrogen."}, "notes": ["The crystal is taken as perfectly ordered, and any mixing of its elements on one kind of site, as in a solid solution, would usually lower the conductivity, and greatly if their masses differ widely.", "The conductivity is a mean over directions, for the perfect lattice as it is at 0 K, whether or not that survives to this temperature.", "The force constants were fitted to the forces in 32 randomly displaced supercells, without the long-range forces of Born charges, for which the crystal's gap in r²SCAN+rVV10 is too narrow.", "The strongest bonds set the cubic forces' share, which says little of a loosely held atom.", "The carriers' medians are weighted by the heat that each mode carries, and that of the free path needn't be the product of the other two. These medians follow whichever modes still carry the heat, so more scattering can raise them.", "Branches are counted from the lowest at each wavevector.", "The phonons' mesh has 375 wavevectors, and a listed mode's share of the heat is that of all its equivalent wavevectors together. The modes nearest Γ also stand for the longer waves that the mesh misses, so their shares, and those of the lowest frequencies, depend on the mesh.", "Tunnelling between branches is in the conductivity, and is left out of the shares of the heat and of the medians.", "The heat capacity and the diffusivity too are the vibrations' alone.", "Wavevectors q are in the reciprocal axes of the conventional cell.", "The remaining notes are on the crystal's structure and ground state.", "r²SCAN leaves the 4f electron of trivalent Ce at the Fermi level, which can make an insulator a metal. A partly filled 4f shell has several states in r²SCAN, and a calculation can end in one that is up to 0.1 eV per atom above the lowest.", "Beside the open 4f shell of trivalent Ce, Eu or Yb, the gap in r²SCAN+rVV10 usually opens at the 4f levels, and was 4 to 8 times too narrow in our tests on five oxides.", "r²SCAN+rVV10 can choose the wrong magnetic order, or give one to a crystal that really has none."], "structure": {"cell": {"a": 12.179, "c": 13.916}, "sites": [["Ba", "18e", 0.373, 0, 0.25], ["Ce", "6a", 0, 0, 0.25], ["Zr", "6b", 0, 0, 0], ["S", "36f", 0.0258, 0.1841, 0.3894]], "relaxed_in": "r²SCAN+rVV10", "starting_structure": "a guess, made by putting other elements into another crystal's structure, and relaxing or resizing it with learned potentials"}, "values": {"conductivity_W_per_m_K": 2.0, "conductivity_by_axis_W_per_m_K": {"a": 1.6, "b": 1.6, "c": 2.6}, "isotopically_pure_conductivity_W_per_m_K": 2.0, "conductivity_in_100_nm_grains_W_per_m_K": 1.4, "conductivity_by_axis_within_one_100_nm_grain_W_per_m_K": {"a": 1.1, "b": 1.1, "c": 1.8}, "frequency_below_which_heat_is_carried_in_100_nm_grains_cm-1": {"50%": 49, "90%": 135}, "percent_of_heat_by_the_lowest_three_branches_in_100_nm_grains": 64, "lattice_thermal_diffusivity_mm2_per_s": 1.4, "isochoric_heat_capacity_MJ_per_m3_K": 1.44, "heat_carriers": {"median_free_path_nm": 34, "median_speed_km_per_s": 2.4, "median_lifetime_ps": 13, "percent_of_heat_capacity_that_carries_half_the_heat": 0.62}, "frequency_below_which_heat_is_carried_cm-1": {"50%": 37, "90%": 120}, "percent_of_heat_by_frequency_cm-1": {"0 to 20": 10, "20 to 40": 43, "40 to 60": 23, "60 to 80": 7, "80 to 100": 5, "100 to 120": 3, "120 to 140": 3, "140 to 160": 2, "over 160": 4}, "percent_of_heat_by_branch": {"1": 20, "2": 25, "3": 29, "4": 3, "5": 3, "6": 1, "7 to 66": 20}, "modes_that_carry_the_most_heat": [{"branch": 3, "at": "q = (1/5, 0, 0)", "equivalent_wavevectors": 6, "frequency_cm-1": 27, "speed_km_per_s": 4.2, "lifetime_ps": 31, "percent_of_heat": 6.5}, {"branch": 3, "at": "q = (0, 0, 1/5)", "equivalent_wavevectors": 2, "frequency_cm-1": 24, "speed_km_per_s": 4.8, "lifetime_ps": 73, "percent_of_heat": 5.2}, {"branch": 3, "at": "q = (1/5, 0, 1/5)", "equivalent_wavevectors": 6, "frequency_cm-1": 36, "speed_km_per_s": 4.2, "lifetime_ps": 22, "percent_of_heat": 3.9}, {"branch": 3, "at": "q = (0, 1/5, 1/5)", "equivalent_wavevectors": 6, "frequency_cm-1": 35, "speed_km_per_s": 4.2, "lifetime_ps": 19, "percent_of_heat": 3.3}, {"branch": 1, "at": "q = (1/5, 0, 0)", "equivalent_wavevectors": 6, "frequency_cm-1": 15, "speed_km_per_s": 2.4, "lifetime_ps": 44, "percent_of_heat": 3.1}, {"branch": 2, "at": "q = (1/5, 0, 0)", "equivalent_wavevectors": 6, "frequency_cm-1": 17, "speed_km_per_s": 2.7, "lifetime_ps": 32, "percent_of_heat": 2.8}, {"branch": 2, "at": "q = (0, 1/5, 1/5)", "equivalent_wavevectors": 6, "frequency_cm-1": 22, "speed_km_per_s": 2.6, "lifetime_ps": 42, "percent_of_heat": 2.8}, {"branch": 2, "at": "q = (1/5, 0, 1/5)", "equivalent_wavevectors": 6, "frequency_cm-1": 21, "speed_km_per_s": 2.6, "lifetime_ps": 42, "percent_of_heat": 2.8}], "heat_capacity_weighted_anharmonic_linewidth_percent_of_frequency": 1.9, "cubic_forces_at_classical_thermal_displacements_percent_of_harmonic": 17, "four_phonon_percent_of_heat_carrying_phonons_scattering": 5, "tunnelling_percent_of_conductivity": 9}, "ground_state": {"method": "r²SCAN+rVV10", "program": "dft", "energy_above_hull_meV_per_atom": 0, "magnetic_order": "antiferromagnetic"}, "notes_on_the_results": {"notes": ["The forces are those of the antiferromagnetic state that was calculated, at 0 K. Its spins then have less symmetry than the crystal, so the fit averages the force constants over their domains, and misses the harmonic forces by 2.8%. Heat that the spins carry is left out, and so is their scattering of phonons. That scattering would lower the lattice's part, above all where the spins are disordered. In our test at 300 K, MnF₂, MnO and MnTe, and NiO and Fe₂O₃ with a U, came out at 0.7 to 1.4 times their measured conductivities, but Cr₂O₃ at 3.4 times.", "The conductivity would be 5% higher without four-phonon scattering, and unchanged in the relaxation-time approximation.", "Our own correction for the longest sound waves, which phono3py's mesh samples poorly, gives 14% of the conductivity.", "The grains' walls are taken to scatter every phonon. The conductivity in grains includes 0.18 W/(m K) of tunnelling, which was calculated again with the walls' scattering added to the modes' widths. The values by axis within one grain include tunnelling.", "Tunnelling isn't calculated again for the mean values without four-phonon scattering and with one isotope of each element, but is held at 0.18 W/(m K).", "By the fitted force constants, the lowest optical mode at Γ is 66 cm⁻¹, with 48% of its kinetic energy on Ce, 37% on Ba and 15% on S; and the lowest mode of the waves that double the cell, at q = (1/2, 0, 1/2), is 45 cm⁻¹, moving the atoms mostly perpendicular to c, with 53% of its kinetic energy on Ba, 19% on Ce and 19% on S. A mode can be low because its atoms are heavy, so these shares needn't show which atom is held most loosely.", "The fitted force constants give no imaginary phonon.", "Its harmonic spectrum, by frozen waves, isn't settled, since with the k-points and the smearing of the runs for the forces, and no atom moved, a moment ended 0.4 μB from its value in the relaxed crystal. So its stability isn't known, and the same may have spoilt the numbers here."]}, "run_times": {"this_property": ["Drawing of randomly displaced supercells: 3 s on 4 vCPUs (AMD EPYC).", "r²SCAN+rVV10 single point, 25 runs (spin-polarised): from 13 min (220 atoms, 2×2×2 k-mesh) to 53 min (220 atoms, 12 k-points) on 32 vCPUs (Intel Xeon), summing to 12 h.", "r²SCAN+rVV10 single point, 11 runs (spin-polarised): from 4.5 min (132 atoms, 2×2×2 k-mesh) to 47 min (176 atoms, 2×2×2 k-mesh) on 16 vCPUs, summing to 3.7 h.", "phono3py and FourPhonon, phonon Boltzmann transport with three-phonon scattering and randomly sampled four-phonon processes, after a fit of force constants to given forces (22 atoms, 375 three-phonon q-points): 8.0 min on 16 vCPUs (AMD EPYC).", "Together these used 433 vCPU-hours."]}}